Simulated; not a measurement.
{"material": "amorphous WO₃", "defect": "Mo in place of W", "method": "These results are calculated by density functional theory, in the hybrid HSE06 unless a key names another functional. The film is modelled by 6 periodic cells, with no surface, which were chosen from 7 for a low energy and a wide gap. First the learned potential PET-MAD-S 1.6 quenched them from the melt at about 70 K/ps, with springs to keep hot anions from pairing. r²SCAN then aged each by keeping whichever of over 100 local disturbances lowered it, and r²SCAN+rVV10 relaxed it to zero stress. Plain r²SCAN then relaxed its atoms once more. Each site is a random W atom of a cell. The film only relaxes about the defect, and isn't melted or annealed with it, so an impurity that was there during growth may be bonded otherwise. Our plane-wave PAW DFT code relaxed each charge at fixed volume and spin, first in r²SCAN (500 eV) from distorted starts and from the neighbouring charges' structures, and then in HSE06 (450 eV) from the best of those, at Γ. Spin–orbit coupling and zero-point motion are left out. Charged cells have Kumagai and Oba's correction, and vertical levels that of Gake et al., both in our own code, with the film's dielectric constants from perturbation theory in r²SCAN, at Γ in one to three of its cells.", "known_error": "In our tests, mostly on vacancies, H and main-group guests in oxides and nitrides, a site's thermodynamic level in HSE06 moved by 0.05 eV in VASP at the same structures (root mean square), by 0.2 in a cell four times as large, and by 0.2 with 60% more starts, which moved a mean of six sites by 0.1. Most hardly moved, and a few by 1 eV or more. Those starts moved HSE06's vertical levels by 0.4 eV, and formation energies in both HSE06 and r²SCAN by 0.2, apart from two sites in Si₃N₄. Where we compared them, HSE06's gaps of such cells lay from about 1.5 eV under measured ones (SiO₂ and AlN) to about 1 over (Nb₂O₅), so whether a level near an edge is in a real film's gap isn't settled.", "check_against_measurements": "In HSE06, eleven vertical levels in amorphous oxides were 0.9 eV from measured absorption, photoemission and detrapping energies (root mean square), which misses our bar of 0.6, though an absorption also has the attraction that these leave out. The error in a change was 1.2 eV, against 2.1 for predicting none. HSE06's thermodynamic levels in two silicate glasses failed against redox potentials in melts: under 80% of pairs were in order, and changes were worse than predicting none. A melt compensates each charge and these cells don't, and the errors follow the defect's charge, by about 1 eV for each unit.", "definitions": "A level is the Fermi level at which two relaxed charges are equal in energy, whatever barrier lies between them. A vertical level keeps the atoms of its first charge, and has no attraction between electron and hole. Each method's edges are its own highest filled and lowest empty levels of the same cell with nothing added. They can be tail states, and they and the film's own traps can lie on the miscoordinated atoms that a fast quench leaves. U is the level at which a charge gains an electron less that at which it loses one. It is given only at sites where every carrier is on or beside the defect, and the spin on the Mo changes in both steps with no bond between anions made or broken, so its mean needn't be the difference of the mean levels. A carrier counts as spread if under about half of it lies in a sphere of 15 atoms' volume. So small a cell can't hold a shallow, hydrogen-like state. A state with no unpaired electron is spin-restricted. Each method has its own state of each charge, which is the lowest that it found, except that one with a spread carrier has to be 0.7 eV lower to count, and one with a carrier trapped elsewhere 0.5 eV. Charges that weren't tried can be lower, as the film itself can trap further carriers. A bond is any contact within 0.45 Å of the covalent radii's sum that no third atom bridges at over 80°. Formation energies have the Fermi level at the method's own valence edge, and exchange atoms with bcc Mo and bcc W. They leave out what the glass itself gained, where undoing the defect shows a gain. If the Mo held all the change, its formal valence would be the charge plus 6. An atom's spin or share is that in its Voronoi cell.", "charges_tried": ["+1", "0", "−1", "−2", "−3"], "site": "2 of 6", "place_angstrom": [5.02, 11.34, 6.17], "bonds_of_the_W_that_was_there_in_r2scan": "O at 1.75, O at 1.83, O at 1.83, O at 1.84, O at 1.99 Å", "the_host_cells_atoms_by_number_of_bonds_in_r2scan": {"O": {"1": 19, "2": 58, "3": 4}, "W": {"5": 15, "6": 12}}, "structure_before_relaxing_made_from_the_r2scan_host": {"lattice_angstrom": [[9.794, -2.125, -1.981], [-2.135, 13.825, -0.435], [-2.049, -0.356, 15.87]], "positions_angstrom": {"O1": [0.78, 3.39, 9.56], "O2": [3.49, 8.09, 4.12], "O3": [7.04, 2.74, 9.49], "O4": [1.78, 6.83, 13.03], "O5": [-0.27, 7.88, 4.5], "O6": [2.2, 2.24, 11.39], "O7": [0.36, 8.74, 12.01], "O8": [5.17, 2.15, 13.73], "O9": [0.74, 8.05, 9.53], "O10": [2.7, 1.98, 8.86], "O11": [0.16, 4.12, 12.23], "O12": [7.6, 4.04, 3.63], "O13": [1.6, 5.73, 10.34], "O14": [3.06, 12.86, 13.17], "O15": [6.7, 0.85, 7.59], "O16": [-3.79, 3.27, 6.78], "O17": [1.76, 8.35, 6.34], "O18": [1.14, 0.55, 2.62], "O19": [4.11, 7.85, 7.88], "O20": [4.82, 11.45, 7.98], "O21": [-0.67, 11.83, 12.25], "O22": [6.52, 8.84, 3.23], "O23": [2.65, 3.65, 4.34], "O24": [5.3, 9.58, 9.91], "O25": [6.31, 9.47, 0.43], "O26": [5.66, 7.58, 5.26], "O27": [7.62, 1.53, 2.69], "O28": [-0.51, 7.17, 7.31], "O29": [4.57, 9.78, -1.5], "O30": [6.61, 11.49, 11.21], "O31": [6.63, 1.05, 11.46], "O32": [2.16, 10.66, 11.9], "O33": [4.09, 12.03, 10.43], "O34": [2.71, 9.66, 9.32], "O35": [6.29, 10.6, 5.08], "O36": [6.04, -1.4, 5.83], "O37": [7.24, 10.96, 8.69], "O38": [0.91, 2.49, 6.71], "O39": [-0.95, 12.37, 6.04], "O40": [4.49, 6.76, 13.22], "O41": [4.12, 0.53, 11.91], "O42": [4.49, 6.75, 10.45], "O43": [-1.43, 12.28, 0.73], "O44": [1.27, 5.13, 7.83], "O45": [3.73, 10.32, 1.22], "O46": [3.11, 4.63, 12.0], "O47": [-1.84, 11.45, 8.54], "O48": [4.05, 9.77, 6.14], "O49": [-1.33, 9.64, 6.51], "O50": [4.67, 7.76, 1.75], "O51": [3.35, -2.22, 14.69], "O52": [6.8, 6.34, 3.0], "O53": [5.23, 2.81, 2.49], "O54": [-1.17, 12.67, 15.07], "O55": [3.34, 6.13, 5.99], "O56": [4.64, 10.45, 12.72], "O57": [8.07, -0.23, 9.7], "O58": [1.12, 7.19, -2.17], "O59": [-1.34, 3.92, 7.62], "O60": [4.84, 0.87, 9.53], "O61": [8.77, 12.58, -2.27], "O62": [6.22, 11.8, -0.82], "O63": [7.95, -0.48, 4.18], "O64": [2.14, -0.45, 10.26], "O65": [5.45, 3.62, 5.12], "O66": [0.21, 10.73, 9.99], "O67": [8.89, 9.77, 1.45], "O68": [9.02, -2.04, 2.27], "O69": [4.41, 5.65, 3.75], "O70": [6.64, -0.77, 1.62], "O71": [-0.5, 9.56, 14.3], "O72": [-0.48, 2.97, 0.3], "O73": [-2.44, 10.33, 10.89], "O74": [-2.66, 11.1, 14.05], "O75": [-1.06, 5.86, 9.65], "O76": [9.3, 0.35, 1.03], "O77": [1.97, 3.11, 1.66], "O78": [3.4, 3.76, 6.96], "O79": [1.06, 7.68, 15.47], "O80": [2.87, 8.23, 11.2], "O81": [6.25, 12.9, 6.28], "W82": [-1.37, 7.89, 5.78], "W83": [4.08, 8.39, 9.59], "W84": [7.8, 10.71, 0.57], "W85": [3.86, 4.46, 5.2], "W86": [0.3, 6.44, 8.84], "W87": [3.14, 0.95, 10.46], "W88": [7.45, 0.43, 5.83], "W89": [0.37, 7.89, 13.74], "W90": [-0.54, 11.38, 13.96], "W91": [6.66, 1.11, 9.43], "W92": [7.64, 9.24, 4.65], "W93": [8.11, -0.36, 2.34], "W94": [3.12, 11.07, 13.69], "W95": [0.65, 2.07, 1.54], "W96": [-1.53, 11.64, 10.33], "W97": [1.44, 4.02, 11.14], "W98": [1.84, 3.31, 7.85], "W99": [6.46, 2.58, 3.63], "W100": [1.38, 9.58, 10.7], "W101": [4.5, 9.05, 0.44], "W102": [3.37, 8.0, 5.96], "W103": [5.62, 11.82, 9.71], "W104": [3.34, 6.47, 12.02], "W105": [5.26, 7.28, 3.53], "W106": [-3.26, 12.57, 14.91], "W107": [5.8, 0.74, 13.03], "Mo108": [5.02, 11.34, 6.17]}}, "gap_in_hse06_ev": 3.94, "gap_in_r2scan_ev": 2.89, "levels": [{"charges": "+1/0", "above_valence_edge_in_hse06_ev": 1.12, "below_conduction_edge_in_hse06_ev": 2.81, "above_valence_edge_in_r2scan_ev": 0.42, "notes_on_hse06": ["Here the spin changes on the atoms beside the Mo, and hardly on the Mo itself."]}, {"charges": "0/−1", "above_valence_edge_in_hse06_ev": 3.36, "below_conduction_edge_in_hse06_ev": 0.57, "above_valence_edge_in_r2scan_ev": 2.67}, {"charges": "−1/−2", "above_valence_edge_in_hse06_ev": 3.9, "below_conduction_edge_in_hse06_ev": 0.04, "above_valence_edge_in_r2scan_ev": 2.92}, {"charges": "−2/−3", "above_valence_edge_in_hse06_ev": 3.45, "below_conduction_edge_in_hse06_ev": 0.49, "above_valence_edge_in_r2scan_ev": 3.08, "notes_on_hse06": ["Here a carrier lies mainly on the film's atoms beyond the defect's first neighbours at charge −3, in a trap that the film has anyway or that the defect made."]}, {"charges": "−1/−3", "above_valence_edge_in_hse06_ev": 3.67, "below_conduction_edge_in_hse06_ev": 0.26, "above_valence_edge_in_r2scan_ev": 3.0, "notes_on_hse06": ["Here a carrier lies mainly on the film's atoms beyond the defect's first neighbours at charge −3, in a trap that the film has anyway or that the defect made."]}], "vertical_levels": [{"from_charge": "+1", "to_charge": "0", "above_valence_edge_in_hse06_ev": 2.93, "below_conduction_edge_in_hse06_ev": 1.01}, {"from_charge": "−1", "to_charge": "0", "above_valence_edge_in_hse06_ev": 2.32, "below_conduction_edge_in_hse06_ev": 1.62}, {"from_charge": "−2", "to_charge": "−1", "above_valence_edge_in_hse06_ev": 3.43, "below_conduction_edge_in_hse06_ev": 0.5}], "u_by_charge_in_hse06_ev": {"−1": 0.53}, "states_in_hse06": [{"charge": "+1", "unpaired_electrons": 1, "carriers": "on or beside the defect", "lowest_of_the_charges_tried_at_fermi_levels": "below 1.12 eV", "formation_energy_in_r2scan_ev": 0.43, "correction_included_in_hse06_ev": 0.02, "bonds_of_the_added_Mo": "O at 1.72, O at 1.76, O at 1.78, O at 1.78, O at 2.21 Å", "atoms_with_most_spin": [{"atom": "O81", "spin": 0.89, "from_the_added_atom_angstrom": 2.2, "bonds": "W at 2.02, Mo at 2.21 Å"}], "other_minima": [{"uncorrected_energy_over_this_in_hse06_ev": 0.17, "unpaired_electrons": 1}, {"uncorrected_energy_over_this_in_hse06_ev": 0.2, "unpaired_electrons": 1, "carriers": "some trapped elsewhere in the film"}], "unpaired_electrons_tried_in_either_method": [1], "starts": {"HSE06": 3, "r²SCAN": 9}, "largest_force_ev_per_angstrom": 0.042, "relaxed_positions_of_atoms_that_moved_over_0.15_angstrom": {"O15": [6.78, 0.67, 7.58], "O20": [4.93, 11.45, 7.87], "O22": [6.45, 8.86, 3.37], "O26": [5.49, 7.5, 5.31], "O33": [4.09, 11.93, 10.31], "O53": [5.31, 2.89, 2.33], "O55": [3.15, 6.1, 5.88], "O59": [-1.54, 4.04, 7.58], "O65": [5.33, 3.58, 4.99], "W88": [7.3, 0.52, 5.75], "Mo108": [4.91, 11.25, 6.11]}}, {"charge": "0", "unpaired_electrons": 0, "lowest_of_the_charges_tried_at_fermi_levels": "above 1.12 eV and below 3.36 eV", "formation_energy_in_r2scan_ev": 0.85, "bonds_of_the_added_Mo": "O at 1.71, O at 1.79, O at 1.80, O at 1.80, O at 2.05 Å", "unpaired_electrons_tried_in_either_method": [0], "starts": {"HSE06": 2, "r²SCAN": 8}, "largest_force_ev_per_angstrom": 0.036, "relaxed_positions_of_atoms_that_moved_over_0.15_angstrom": {"O17": [1.74, 8.44, 6.22], "O55": [3.21, 6.14, 5.91]}}, {"charge": "−1", "unpaired_electrons": 1, "carriers": "on or beside the defect", "lowest_of_the_charges_tried_at_fermi_levels": "above 3.36 eV and below 3.67 eV", "formation_energy_in_r2scan_ev": 3.52, "correction_included_in_hse06_ev": 0.04, "bonds_of_the_added_Mo": "O at 1.67, O at 1.90, O at 1.91, O at 1.94, O at 1.97 Å", "atoms_with_most_spin": [{"atom": "Mo108", "spin": 0.67}], "unpaired_electrons_tried_in_either_method": [1], "starts": {"HSE06": 1, "r²SCAN": 7}, "largest_force_ev_per_angstrom": 0.016, "relaxed_positions_of_atoms_that_moved_over_0.15_angstrom": {"O2": [3.85, 8.21, 4.14], "O3": [7.07, 2.6, 9.44], "O4": [1.74, 6.85, 13.18], "O5": [-0.13, 7.81, 4.55], "O9": [0.63, 8.03, 9.69], "O11": [0.11, 3.97, 12.26], "O12": [7.68, 4.02, 3.87], "O13": [1.51, 5.71, 10.46], "O17": [2.12, 8.8, 6.19], "O19": [3.87, 7.58, 8.04], "O22": [6.61, 8.7, 3.37], "O23": [2.49, 3.73, 4.33], "O24": [5.24, 9.46, 9.83], "O26": [5.79, 7.03, 5.27], "O28": [-0.26, 7.19, 7.31], "O29": [4.61, 9.85, -1.36], "O34": [2.66, 9.55, 9.42], "O35": [6.63, 10.66, 5.04], "O36": [6.03, -1.93, 5.68], "O39": [-0.72, 12.28, 5.97], "O40": [4.43, 6.69, 13.37], "O42": [4.44, 6.67, 10.62], "O45": [3.85, 10.25, 1.47], "O47": [-1.67, 11.34, 8.53], "O48": [4.84, 9.33, 6.4], "O50": [4.85, 7.69, 1.7], "O52": [6.94, 6.2, 2.95], "O53": [5.39, 2.88, 2.41], "O55": [3.22, 6.19, 5.85], "O58": [1.1, 7.24, -1.97], "O59": [-1.24, 3.85, 7.73], "O65": [5.31, 3.63, 5.0], "O67": [8.98, 9.9, 1.39], "O69": [4.32, 5.62, 3.57], "O79": [1.08, 7.78, 15.6], "W82": [-1.22, 7.87, 5.83], "W83": [4.0, 8.25, 9.67], "W85": [3.75, 4.55, 5.08], "W89": [0.35, 7.93, 13.9], "W92": [7.81, 9.29, 4.66], "W101": [4.6, 9.06, 0.56], "W102": [3.61, 8.05, 5.96], "W103": [5.47, 11.68, 9.62], "W104": [3.28, 6.44, 12.18], "W105": [5.43, 7.11, 3.56], "Mo108": [5.16, 11.22, 6.11]}}, {"charge": "−2", "unpaired_electrons": 0, "carriers": "on or beside the defect", "formation_energy_in_r2scan_ev": 6.44, "correction_included_in_hse06_ev": 0.09, "bonds_of_the_added_Mo": "O at 1.72, O at 1.83, O at 1.86, O at 1.91, O at 1.98 Å", "other_minima": [{"uncorrected_energy_over_this_in_hse06_ev": -0.21, "unpaired_electrons": 2, "carriers": "some trapped elsewhere in the film"}], "unpaired_electrons_tried_in_either_method": [0, 2], "starts": {"HSE06": 4, "r²SCAN": 10}, "largest_force_ev_per_angstrom": 0.031, "relaxed_positions_of_atoms_that_moved_over_0.15_angstrom": {"O3": [7.21, 2.63, 9.5], "O17": [1.78, 8.44, 6.21], "O20": [4.98, 11.46, 7.88], "O33": [3.98, 12.04, 10.29], "O43": [-1.43, 12.43, 0.74], "O54": [-1.13, 12.81, 15.0], "O59": [-1.48, 3.97, 7.58], "O63": [7.82, -0.45, 4.11], "O67": [8.96, 9.92, 1.42], "O74": [-2.58, 11.12, 14.19], "O77": [1.88, 3.27, 1.63], "O81": [6.25, 12.98, 6.12], "W103": [5.52, 11.72, 9.63], "W106": [-3.17, 12.7, 14.87]}}, {"charge": "−3", "unpaired_electrons": 1, "carriers": "some trapped elsewhere in the film", "lowest_of_the_charges_tried_at_fermi_levels": "above 3.67 eV", "formation_energy_in_r2scan_ev": 9.52, "correction_included_in_hse06_ev": 0.12, "bonds_of_the_added_Mo": "O at 1.73, O at 1.84, O at 1.87, O at 1.92, O at 1.99 Å", "atoms_with_most_spin": [{"atom": "Mo108", "spin": 0.65}, {"atom": "W91", "spin": -0.6, "from_the_added_atom_angstrom": 4.7, "bonds": "O at 1.67, O at 1.91, O at 1.97, O at 2.00, O at 2.00 Å"}, {"atom": "W94", "spin": 0.6, "from_the_added_atom_angstrom": 8.0, "bonds": "O at 1.74, O at 1.92, O at 1.95, O at 2.00, O at 2.04, O at 2.06 Å"}], "trapped_pairs": [{"what": "a pair of electrons", "mainly_on": [{"atom": "W91", "share": 0.47, "from_the_added_atom_angstrom": 4.7, "bonds": "O at 1.67, O at 1.91, O at 1.97, O at 2.00, O at 2.00 Å"}]}], "other_minima": [{"uncorrected_energy_over_this_in_hse06_ev": 0.05, "unpaired_electrons": 3}, {"uncorrected_energy_over_this_in_hse06_ev": 0.37, "unpaired_electrons": 3}, {"uncorrected_energy_over_this_in_hse06_ev": 0.43, "unpaired_electrons": 1}], "unpaired_electrons_tried_in_either_method": [1, 3], "starts": {"HSE06": 4, "r²SCAN": 12}, "largest_force_ev_per_angstrom": 0.046, "relaxed_positions_of_atoms_that_moved_over_0.15_angstrom": {"O8": [5.03, 2.11, 13.85], "O20": [4.96, 11.36, 7.95], "O24": [5.31, 9.38, 9.93], "O42": [4.37, 6.62, 10.44], "O58": [1.14, 7.24, -2.03], "O59": [-1.54, 3.98, 7.52], "W88": [7.32, 0.46, 5.92], "W89": [0.4, 7.92, 13.89]}}]}